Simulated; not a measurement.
{"formula": "Ba2MnZn2As2O2", "space_group": "I4/mmm", "property": "altermagnetism and spin splitting", "method": {"name": "r²SCAN", "program": "dft", "known_error": "Its classing of a given order agreed with a second analysis for all 137 antiferromagnets in our tests, so it is as sure as the calculated order and structure."}, "notes": ["These values belong to the calculated collinear order, which may well not be the real one, and another order would have others.", "The remaining notes are on the crystal's structure and ground state.", "r²SCAN can give a metal moments that are too large, or that the real one lacks, and can choose the wrong order."], "caution": "The crystal's structure or ground state is in some doubt; see the notes after the results.", "structure": {"cell": {"a": 4.224, "c": 19.505}, "sites": [["Ba", "4e", 0, 0, 0.4089], ["Mn", "2a", 0, 0, 0], ["Zn", "4d", 0, 0.5, 0.25], ["As", "4e", 0, 0, 0.175], ["O", "4c", 0, 0.5, 0]], "relaxed_in": "r²SCAN", "starting_structure": "a calculated one from the Materials Project"}, "values": {"is_altermagnet": false, "largest_spin_moment_within_a_sphere_μB": 3.99}, "ground_state": {"method": "r²SCAN", "program": "dft", "energy_above_hull_meV_per_atom": 3, "magnetic_order": "antiferromagnetic", "kind_of_order_is_decided_in_this_method": false}, "notes_on_the_results": {"notes": ["In the calculated order, spins are parallel out to 9.44 Å, and opposed in all of the Mn–Mn pairs at 10.20 Å and in all at 11.82 Å. The real crystal's pattern can be another.", "It isn't an altermagnet, since a translation takes one spin's atoms to the other's, which makes the two spins' bands the same at every k-point. None of the orders that were searched is one.", "The remaining notes are on the crystal's structure and ground state.", "The magnetic order is undecided, since the lowest states are too close to rank with confidence."]}}